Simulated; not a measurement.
{"formula": "Y5Mg4Pd2", "space_group": "Pbam", "property": "electric field gradients and quadrupole couplings", "method": {"name": "r²SCAN", "program": "our DFT code", "known_error": "In our tests on 74 crystals, 83 quadrupole couplings of various elements lay typically 10% from the measured ones, and within 25% four times in five, though small ones can be far off."}, "notes": ["The gradients are for atoms at rest. Vzz is the tensor's principal value of largest size. A coupling is the size of eQVzz/h, for the isotope's tabulated quadrupole moment Q (Stone, IAEA, INDC(NDS)-0833, 2021). A site's number counts its element's sites in the structure's order.", "The gradient at Pd is what is left of large parts that cancel. In our repeats of gradients over 0.3 × 10²¹ V/m² that passed our other checks, our DFT code's and VASP's sizes differed by over a quarter at 3 of 36 sites of Pd and 12 of 55 of Pt."], "caution": "Some of these results are doubtful; see the notes after them.", "values": {"sites": {"Y1": {"Vzz_1e21_V_per_m2": 3.4, "asymmetry": 0.08}, "Y2": {"Vzz_1e21_V_per_m2": -2.84, "asymmetry": 0.79}, "Y3": {"Vzz_1e21_V_per_m2": 4.5, "asymmetry": 0.71}, "Mg1": {"Vzz_1e21_V_per_m2": 0.7, "asymmetry": 0.94, "Vzz_axis": "along c", "isotope": "25Mg", "quadrupole_coupling_size_MHz": 3.37, "highest_NQR_line_MHz": 0.901}, "Mg2": {"Vzz_1e21_V_per_m2": -0.56, "asymmetry": 0.66, "Vzz_axis": "towards a neighbouring Pd", "isotope": "25Mg", "quadrupole_coupling_size_MHz": 2.7, "highest_NQR_line_MHz": 0.757}, "Pd": {"Vzz_1e21_V_per_m2": 9.8, "asymmetry": 0.71, "isotope": "105Pd", "quadrupole_coupling_size_MHz": 156, "highest_NQR_line_MHz": 43.4}}}, "structure": {"cell": {"a": 8.233, "b": 18.515, "c": 3.643}, "sites": [["Y", "2a", 0, 0, 0], ["Y", "4g", 0.1177, 0.4138, 0], ["Y", "4g", 0.2497, 0.2202, 0], ["Mg", "4h", 0.0662, 0.85, 0.5], ["Mg", "4h", 0.2075, 0.5677, 0.5], ["Pd", "4h", 0.029, 0.3025, 0.5]], "relaxed_in": "r²SCAN", "starting_structure": "a guess, made by putting other elements into another crystal's structure, and relaxing or resizing it with learned potentials"}, "ground_state": {"method": "r²SCAN", "program": "our DFT code", "energy_above_hull_meV_per_atom": 0, "magnetic_order": "none"}, "notes_on_the_results": {"notes": ["At Y1, Y2, Y3 and Pd, a coarser mesh of k-points may change the gradient by up to a quarter, or by 0.04 × 10²¹ V/m² where it is small.", "Where the asymmetry is near 1, Vzz's sign and axis say little."]}, "run_times": {"this_property": ["Our DFT code, r²SCAN single point with electric field gradients, 2 runs (22 atoms): 16 s (180 k-points) and 31 s (360 k-points) on 16 vCPUs (AMD EPYC)."]}}